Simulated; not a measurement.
{"formula": "Zr2CoBi", "space_group": "P2_1/m", "property": "relaxed structure and formation energy", "method": {"name": "r²SCAN", "program": "dft", "known_error": "On magnetic metals in our tests, it missed measured formation enthalpies by 0.08 eV per atom and volumes by 2% on average. Its competing phases and elements may have used any of our builds. Put on one zero, their energies agreed within 0.13 meV per atom in nine of ten, but about one magnetic run in fifty ended in another state."}, "notes": ["A learned potential took the relaxation's first steps, and DFT finished it. No distortion of lower symmetry was looked for, except any that an order of spins or orbitals brings, so the crystal may be unstable against one.", "The values with spin–orbit coupling rest on a further run, with no atom moved and the spins started along c. All the others leave it out. In our tests on four compounds of Pb, formation energies lay 0.12 eV per atom below measured enthalpies on average without the coupling, and 0.03 below with it.", "The hull is built from a list of measured and predicted phases of these elements, in the same method. Most of those were relaxed by a learned potential and then loosely by DFT, which in a few left the potential's cell as it was.", "In our tests the cohesive energies of 22 transition metals missed by 0.4 eV per atom on average, and a compound carries its elements' errors in proportion.", "Without spin–orbit coupling, which lowers free atoms of Tl, Pb, Bi and Po, the cohesive energy is too high.", "The states at the Fermi level are averaged over about 0.1 eV.", "A label such as Zr1 counts that element's sites, in the structure's order.", "The formation energy is relative to ω-Zr (lower in r²SCAN than its usual form), ferromagnetic fcc Co (lower in r²SCAN than its usual form) and rhombohedral Bi.", "Our list of phases has no other structure of this formula, so none was compared.", "r²SCAN puts the magnetic metals Cr, Fe and Co too low in energy beside many of their compounds, so one that has been made can seem unstable, most of all where that element is among its competing phases. In our tests, the formation energies of CoSb, Co₂P, Zr₂Co, HfCo₂, FeGe, FeSi and Cr₃Si lay about 0.1 to 0.2 eV per atom above measured ones, but those of Pt's alloys with Cr or Fe (CrPt₃, FePt, FePt₃ and Fe₃Pt) lay about as far below.", "A non-collinear magnetic order, of which none was calculated, may be lower."], "caution": "Some of these results are doubtful; see the notes after them.", "structure": {"cell": {"a": 5.82, "b": 3.831, "c": 7.867, "beta": 107.05}, "sites": [["Zr", "2e", 0.1572, 0.25, 0.4009], ["Zr", "2e", 0.7694, 0.25, 0.9509], ["Co", "2e", 0.1014, 0.25, 0.7904], ["Bi", "2e", 0.6081, 0.25, 0.2888]], "relaxed_in": "r²SCAN", "before_relaxation": {"source": "a calculated one from the Alexandria database", "space_group": "P2_1/m", "cell": {"a": 5.899, "b": 3.805, "c": 7.874, "beta": 106.97}, "sites": [["Zr", "2e", 0.1509, 0.25, 0.3934], ["Zr", "2e", 0.7705, 0.25, 0.9531], ["Co", "2e", 0.1076, 0.25, 0.7974], ["Bi", "2e", 0.6087, 0.25, 0.2931]]}}, "values": {"formation_energy_eV_per_atom": -0.338, "energy_above_hull_meV_per_atom": 74, "cohesive_energy_eV_per_atom": 4.94, "band_gap_eV": 0.0, "states_at_fermi_level_per_eV_per_atom": 0.56, "unenhanced_sommerfeld_coefficient_mJ_per_K2_per_mol_of_atoms": 1.32, "density_g_per_cm3": 8.92, "volume_Å3_per_atom": 20.96, "magnetic_order": "antiferromagnetic", "kind_of_order_is_decided_in_this_method": true, "net_moment_μB_per_formula_unit": 0.0, "formation_energy_with_spin_orbit_eV_per_atom": -0.317, "band_gap_with_spin_orbit_eV": 0.0, "states_at_fermi_level_with_spin_orbit_per_eV_per_atom": 0.55, "dimensions_of_bonding": 3, "is_polar": false, "nearest_neighbours_Å": {"Zr–Co": 2.6, "Co–Bi": 2.74}, "neighbours": {"Zr1": "3 Co (2 at 2.62 and 1 at 3.17 Å, the nearest two 94° apart), 4 Bi (1 at 3.00, 1 at 3.06 and 2 at 3.09 Å) and 5 Zr (2 at 3.33, 2 at 3.49 and 1 at 3.60 Å)", "Zr2": "3 Co (1 at 2.60 and 2 at 2.73 Å), 3 Bi (1 at 3.07 and 2 at 3.10 Å) and 5 Zr (2 at 3.20, 2 at 3.49 and 1 at 3.60 Å)", "Co": "6 Zr (5 at 2.60 to 2.73 and 1 at 3.17 Å) and 2 Bi at 2.74 Å", "Bi": "2 Co at 2.74 Å and 7 Zr at 3.00 to 3.10 Å"}, "shortest_distances_of_other_pairs_Å": {"Co–Co": 3.83, "Bi–Bi": 3.83}, "lowest_mixture_of_other_formulas": [{"formula": "Zr5CoBi3", "space_group": "P6_3/mcm", "share_of_atoms": 0.562, "formation_energy_eV_per_atom": -0.45, "structure_is_by_analogy": true}, {"formula": "ZrCo", "space_group": "Pm-3m", "share_of_atoms": 0.25, "formation_energy_eV_per_atom": -0.318, "structure_is_from": "the Materials Project"}, {"formula": "ZrCoBi", "space_group": "F-43m", "share_of_atoms": 0.188, "formation_energy_eV_per_atom": -0.42, "structure_is_from": "the Materials Project"}], "energy_above_that_mixture_meV_per_atom": 74}, "notes_on_the_results": {"notes": ["The relaxed crystal is itself among the listed phases, one built by analogy with a form of Zr₂CoP.", "Only some starts reach its moments, and DFT often gives such a metal moments that the real one lacks, so this one's may not be real."]}, "run_times": {"relaxation_and_ground_state": ["The learned potential PET-OMat, first guess at the structure, which DFT may not use (8 atoms): 8 s on 4 vCPUs (AMD EPYC).", "r²SCAN single point, 11 runs (8 atoms): from 12 s (50 k-points, spin-polarised) to 43 s (200 k-points, spin-polarised, light settings) on 4 vCPUs (AMD EPYC), summing to 4.1 min.", "r²SCAN single point, 12 runs: from 11 s (16 atoms, 100 k-points, light settings) to 67 s (32 atoms, 60 k-points, spin-polarised, light settings) on 16 vCPUs (AMD EPYC), summing to 5.9 min.", "r²SCAN relaxation, 4 runs: from 17 s (8 atoms, 240 k-points, 8 steps) to 55 s (16 atoms, 135 k-points, spin-polarised, 6 steps) on 16 vCPUs (AMD EPYC), summing to 2.6 min.", "r²SCAN single point with band energies (16 atoms, 294 k-points, bands at 403 k-points, spin-polarised): 2.0 min on 16 vCPUs (AMD EPYC).", "r²SCAN single point with density of states (16 atoms, 60 k-points, 480-point k-mesh for the density of states, spin-polarised): 49 s on 16 vCPUs (AMD EPYC).", "r²SCAN+SOC single point with density of states (16 atoms, 60 k-points, 480-point k-mesh for the density of states): 3.3 min on 16 vCPUs (AMD EPYC).", "Together these used 4.2 vCPU-hours."]}}